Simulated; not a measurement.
{"formula": "C26H22MnN12", "space_group": "P-1", "property": "relaxed structure and formation energy", "method": {"name": "r²SCAN+rVV10", "program": "dft", "known_error": "On molecular and organic crystals with hydrogen in our tests, none with a Hubbard U, it put 14 formation energies 0.1 eV per atom below their measured enthalpies, and made volumes 5% too small, on average. Its competing phases and elements may have used one too. Put on one zero, their energies agreed within 0.13 meV per atom in nine of ten, but about one magnetic run in fifty ended in another state."}, "notes": ["The hull is built from a list of measured and predicted phases of these elements, in the same method. Most of those were relaxed by a learned potential and then loosely by DFT, which in a few left the potential's cell as it was.", "In our tests the cohesive energies of 22 transition metals missed by 0.4 eV per atom on average, and a compound carries its elements' errors in proportion.", "The formation energy leaves out zero-point energy, which matters with so much hydrogen.", "An organic compound can lie far above the hull and still keep, since its bonds change only over high barriers.", "The groups are judged by their atoms' distances, and leave out bonds to metals.", "A label such as C1 counts that element's sites, in the structure's order.", "Our list of phases has no other structure of this formula, so none was compared.", "r²SCAN makes azides too stable beside N₂. In our tests without dispersion, 11 metal azides all came out below their measured formation enthalpies (Gray and Waddington, 1956, Proc. R. Soc. Lond. A 235, 106), by 0.5 to 1.1 eV for each N₃ group. So an azide can seem stable though the real one would release energy by giving off N₂.", "Without a U, the gap in r²SCAN+rVV10 of a compound with moments on an open d shell can be several times too narrow.", "r²SCAN+rVV10 can choose the wrong magnetic order, or give one to a crystal that really has none."], "caution": "Some of these results are doubtful; see the notes after them.", "structure": {"cell": {"a": 8.062, "b": 8.506, "c": 10.467, "alpha": 65.87, "beta": 84.05, "gamma": 70.5}, "sites": [["Mn", "1a", 0, 0, 0], ["C", "2i", 0.1121, 0.2085, 0.6149], ["C", "2i", 0.129, 0.0243, 0.6808], ["C", "2i", 0.1259, 0.7571, 0.8205], ["C", "2i", 0.1649, 0.2721, 0.4777], ["C", "2i", 0.1949, 0.9107, 0.6074], ["C", "2i", 0.2308, 0.1571, 0.406], ["C", "2i", 0.2469, 0.9738, 0.47], ["C", "2i", 0.2458, 0.5745, 0.6775], ["C", "2i", 0.2964, 0.6178, 0.1527], ["C", "2i", 0.3605, 0.8475, 0.1765], ["C", "2i", 0.4259, 0.45, 0.7408], ["C", "2i", 0.4576, 0.4931, 0.2137], ["C", "2i", 0.4781, 0.2687, 0.7579], ["N", "2i", 0.0884, 0.9229, 0.8149], ["N", "2i", 0.1173, 0.2168, 0.921], ["N", "2i", 0.1782, 0.2753, 0.9832], ["N", "2i", 0.1897, 0.7414, 0.6997], ["N", "2i", 0.2383, 0.3345, 0.0429], ["N", "2i", 0.248, 0.7933, 0.1317], ["H", "2i", 0.0621, 0.2955, 0.6716], ["H", "2i", 0.1131, 0.64, 0.91], ["H", "2i", 0.1553, 0.4144, 0.4239], ["H", "2i", 0.1498, 0.5029, 0.7227], ["H", "2i", 0.2026, 0.5753, 0.1188], ["H", "2i", 0.2411, 0.6103, 0.5647], ["H", "2i", 0.2668, 0.2128, 0.2978], ["H", "2i", 0.2966, 0.885, 0.4147], ["H", "2i", 0.3195, 0.9901, 0.1587], ["H", "2i", 0.3918, 0.2167, 0.7254], ["H", "2i", 0.4905, 0.3546, 0.2225]], "relaxed_in": "r²SCAN+rVV10", "before_relaxation": {"source": "a measured one from the Crystallography Open Database", "space_group": "P-1", "cell": {"a": 8.413, "b": 8.582, "c": 10.399, "alpha": 67.86, "beta": 86.03, "gamma": 69.8}, "sites": [["Mn", "1a", 0, 0, 0], ["C", "2i", 0.1116, 0.2009, 0.6177], ["C", "2i", 0.1321, 0.0194, 0.6814], ["C", "2i", 0.1353, 0.7574, 0.8182], ["C", "2i", 0.161, 0.2603, 0.4835], ["C", "2i", 0.1982, 0.9047, 0.6092], ["C", "2i", 0.2277, 0.1436, 0.4128], ["C", "2i", 0.2474, 0.9643, 0.4739], ["C", "2i", 0.2531, 0.5703, 0.6762], ["C", "2i", 0.2947, 0.6196, 0.1651], ["C", "2i", 0.3691, 0.8511, 0.1634], ["C", "2i", 0.4286, 0.4457, 0.7412], ["C", "2i", 0.4515, 0.4958, 0.2267], ["C", "2i", 0.4726, 0.2634, 0.7734], ["N", "2i", 0.094, 0.9219, 0.8136], ["N", "2i", 0.1024, 0.2208, 0.927], ["N", "2i", 0.162, 0.2805, 0.989], ["N", "2i", 0.1981, 0.7379, 0.6996], ["N", "2i", 0.2213, 0.3409, 0.0476], ["N", "2i", 0.2521, 0.796, 0.131], ["H", "2i", 0.0665, 0.2789, 0.6639], ["H", "2i", 0.1225, 0.6635, 0.8954], ["H", "2i", 0.1498, 0.3804, 0.439], ["H", "2i", 0.1726, 0.5091, 0.714], ["H", "2i", 0.2144, 0.5776, 0.1464], ["H", "2i", 0.2516, 0.5976, 0.5768], ["H", "2i", 0.2594, 0.1883, 0.3224], ["H", "2i", 0.2914, 0.887, 0.4269], ["H", "2i", 0.3422, 0.9731, 0.142], ["H", "2i", 0.396, 0.2185, 0.7525], ["H", "2i", 0.4757, 0.3746, 0.2462]]}}, "values": {"formation_energy_eV_per_atom": 0.027, "energy_above_hull_meV_per_atom": 232, "cohesive_energy_eV_per_atom": 5.1, "band_gap_eV": 1.8, "gap_is_direct": false, "least_direct_gap_eV": 1.94, "density_g_per_cm3": 1.5, "volume_Å3_per_atom": 10.12, "magnetic_order": "ferromagnetic", "kind_of_order_is_decided_in_this_method": false, "net_moment_μB_per_formula_unit": 5.0, "covalent_groups_of_non_metals_per_formula_unit": {"C13H11N3": 2, "N3": 2}, "dimensions_of_bonding": 1, "is_polar": false, "nearest_neighbours_Å": {"C–H": 1.08, "N–N": 1.17, "C–N": 1.32, "C–C": 1.38, "Mn–N": 2.18}, "neighbours": {"Mn": "6 N (2 at 2.18, 2 at 2.27 and 2 at 2.29 Å) [MnN₆ octahedron]", "C1, C4, C6, C7, C12 and C13": "1 H at 1.08 to 1.09 Å and 2 C at 1.38 to 1.40 Å (C–C–C 117 to 122°)", "C2 and C5": "1 N at 1.38 to 1.39 Å and 2 C at 1.39 to 1.41 Å", "C3": "1 H at 1.08 Å and 2 N at 1.32 and 1.36 Å (N–C–N 113°)", "C8": "2 H at 1.09 Å (107° apart), 1 N at 1.45 Å and 1 C at 1.51 Å (N–C–C 114°)", "C9 and C10": "1 H at 1.08 Å, 1 N at 1.34 Å and 1 C at 1.38 to 1.39 Å (N–C–C 123°)", "C11": "3 C (2 at 1.39 and 1 at 1.51 Å)", "N1 and N6": "2 C at 1.32 to 1.39 Å (105 to 118° apart) and 1 Mn at 2.27 to 2.29 Å", "N2": "1 N at 1.19 Å and 1 Mn at 2.18 Å (N–N–Mn 130°)", "N3": "2 N at 1.17 and 1.19 Å (179° apart)", "N4": "3 C (1 at 1.36, 1 at 1.38 and 1 at 1.45 Å)", "N5": "1 N at 1.17 Å", "H1, H2, H3, H4, H5, H6, H7, H8, H9, H10 and H11": "1 C at 1.08 to 1.09 Å"}, "lowest_mixture_of_other_formulas": [{"formula": "C", "share_of_atoms": 0.381}, {"formula": "NH3", "space_group": "P2_13", "share_of_atoms": 0.361, "formation_energy_eV_per_atom": -0.365, "structure_is_from": "the Materials Project"}, {"formula": "C3H6N6", "space_group": "P2_1/c", "share_of_atoms": 0.225, "formation_energy_eV_per_atom": -0.23}, {"formula": "MnN", "space_group": "Fm-3m", "share_of_atoms": 0.033, "formation_energy_eV_per_atom": -0.664, "structure_is_from": "the Materials Project"}], "energy_above_that_mixture_meV_per_atom": 232}, "measured": ["Measured at 294 K: a = 8.413 Å, b = 8.582 Å, c = 10.399 Å, α = 67.86°, β = 86.03° and γ = 69.80° (Acta Crystallographica E, 2008; COD 2216979). The relaxed volume is 5.2% smaller. In the measured cell, the relaxed fractional coordinates put every atom but H within 0.16 Å of its measured place, and every H within 0.35 Å. A measured place of H is often rough, above all where it was found with X-rays, which hardly see H and put it too near the atom that it is bonded to."], "notes_on_the_results": {"notes": ["DFT reaches this structure both by itself and after a learned potential has taken the relaxation's first steps. No distortion of lower symmetry was looked for, except any that an order of spins or orbitals brings, so the crystal may be unstable against one.", "Another state ties with parallel spins, which are shown by convention.", "Its volume ends 5% smaller than in the measured structure from which it began. The calculation leaves out thermal and zero-point expansion.", "The strongest bonds, judged by their lengths, form chains, and the shortest contact between those is N–H at 2.30 Å. Between atoms other than H it is C–N at 3.20 Å.", "The formation energy is relative to antiferromagnetic δ-Mn (lower in r²SCAN+rVV10 than its usual form), graphite, N₂ molecules and H₂ molecules.", "The magnetic order is undecided, since the lowest states are too close to rank with confidence. The spins lie 8.1 Å or more apart and hardly couple, so they would be paramagnetic at all but the lowest temperatures.", "The band gap runs from the top of the valence bands at the zone-boundary point k = (0.5, 0.5, 0.5) in the majority spin to the bottom of the conduction bands at Γ in the other. The least direct gap within one spin lies at the zone-boundary point k = (0.5, 0, −0.5). Here k is in the reciprocal axes of the conventional cell."]}, "run_times": {"relaxation_and_ground_state": ["The learned potential PET-OMat, first guess at the structure, which DFT may not use (61 atoms): 26 s on 4 vCPUs (Intel Xeon).", "r²SCAN+rVV10 single point, 16 runs (spin-polarised): from 12 s (61 atoms, 18 k-points, light settings) to 32 s (122 atoms, 12 k-points, light settings) on 16 vCPUs (AMD EPYC), summing to 4.4 min.", "r²SCAN+rVV10 relaxation, 6 runs (spin-polarised): from 25 s (61 atoms, 18 k-points, 2 steps) to 2.2 min (61 atoms, 18 k-points, 20 steps) on 16 vCPUs (AMD EPYC), summing to 6.6 min.", "r²SCAN+rVV10 single point with band energies, 2 runs (61 atoms, 80 k-points, spin-polarised): 73 s (bands at 60 k-points) and 91 s (bands at 97 k-points) on 16 vCPUs (AMD EPYC).", "Together these used 3.7 vCPU-hours."]}}